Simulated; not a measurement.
{"material": "amorphous Al₄₈Si₃₈Hf₁₄ oxide", "family": "optical oxide films and glasses", "design": {"base": "Al", "second": "Si", "second_percent": 38, "third": "Hf", "third_percent": 14, "fourth": null, "fourth_percent": 0}, "nominal_atomic_percent": {"Al": 17.39, "Hf": 5.07, "O": 63.77, "Si": 13.77}, "method": "One cell of this glass, which learned potentials quenched from the melt and DFT then relaxed. One cell's values scatter about the glass's. Springs kept the hot anions from pairing. So fast a quench leaves more disorder than a real glass has, and the composition may really crystallise or unmix. VASP then calculated the cells in r²SCAN+rVV10 at one k-point, without spin. A cell counts as relaxed if no force is over 0.15 eV/Å. A learned potential proposes how the ions follow a strain or a field, and directions in which it slides are pinned. That can leave one cell's modulus a fifth too high. The moduli are Voigt's averages, an upper bound. Neighbours are counted within 1.32 times the cation's usual distance to its three nearest anions, and their means are over the cations. The mean bond length averages each kind of bond's median. The formation energy is from the elements' crystals and molecules, whose runs had their own cutoff and k-meshes, with no correction. The electrons' responses are plain r²SCAN's. The spectrum is of independent electrons on a finer mesh, with the empty bands raised by HSE06's shift. Tauc's line is fitted where α is 30,000 to 200,000 per cm, and no gap is given where it ends well below the cells' lowest transitions. The index is at 633 nm, from ε∞ in a finite field, with that spectrum's dispersion.", "check_against_measurements": {"summary": "Against measurements on dense films and bulk glasses of oxides and oxynitrides, this method's mean error, and its root-mean-square error in a change, were: density 1% low and 5% (45 cases); Young's modulus 18% low and 21% (29 cases); index 1% high and 3% (34 cases); dielectric constant κ 3% low and 37% (76 cases); Tauc gap 13% low and 23% (31 cases, and 1 with no value). Over amorphous materials of all sorts, they were 1% high and 2% for 50 bond lengths, and 1% high and 13% for 53 coordination numbers. No formation energy or thermal conductivity was compared.", "properties": {"density": {"bar": "met", "least_change_taken_as_resolved": "12%"}, "Young's modulus": {"bar": "missed, with an error in a change of 21% (23% among films), against a bar of 11% and 64% for predicting no change", "least_change_taken_as_resolved": "26%"}, "refractive index": {"bar": "missed, with an error in a change of 4.1% among films, against a bar of 3.5% and 19% for predicting no change", "least_change_taken_as_resolved": "7%"}, "dielectric constant κ": {"bar": "missed, with an error in a change of 37% (45% among films), against a bar of 15% and 90% for predicting no change", "least_change_taken_as_resolved": "57%"}, "Tauc gap": {"bar": "missed, with an error in a change of 23%, against a bar of 9% and 39% for predicting no change", "least_change_taken_as_resolved": "26%"}, "mean bond length": {"bar": "missed, with an error in a change of 2.7% among films, against a bar of 2% and 22% for predicting no change", "least_change_taken_as_resolved": "4%"}, "mean coordination number": {"bar": "missed, with an error in a change of 13% (15% among films), against a bar of 10% and 69% for predicting no change", "least_change_taken_as_resolved": "17%"}}}, "atoms_in_the_cell": {"Al": 18, "Hf": 5, "O": 65, "Si": 14}, "density_g_per_cm3": 3.687, "youngs_modulus_gpa": 102.538, "mean_coordination": 4.459, "mean_bond_length_angstrom": 1.795, "formation_energy_ev_per_atom": -3.156, "static_dielectric_constant": 7.113, "refractive_index": 1.649, "tauc_gap_ev": 6.108, "bulk_modulus_gpa": 80.446, "shear_modulus_gpa": 39.819, "electronic_dielectric_constant": 2.675, "hse06_gap_between_levels_at_gamma_ev": 5.983, "failures": [], "structure_from_the_learned_potential": {"cubic_cell_side_angstrom": 10.847, "positions_angstrom": {"Al": [[3.195, 1.084, 6.932], [2.074, 1.158, 9.876], [10.201, 5.888, 6.813], [0.49, 8.346, 8.711], [8.831, 9.85, 9.458], [10.229, 1.712, 5.097], [8.027, 10.63, 3.445], [8.929, 6.888, 9.511], [2.626, 5.311, 1.683], [7.484, 0.382, 0.821], [9.081, 8.541, 1.451], [8.877, 2.785, 1.967], [5.977, 5.227, 8.895], [0.286, 0.153, 7.623], [10.293, 1.567, 10.717], [5.673, 4.614, 0.652], [4.787, 1.773, 10.044], [8.237, 7.628, 4.913]], "Hf": [[5.121, 6.917, 2.806], [4.732, 10.461, 4.316], [0.081, 9.907, 4.007], [4.29, 2.634, 2.346], [4.389, 10.048, 0.981]], "O": [[4.694, 1.303, 8.046], [0.403, 2.715, 4.106], [9.98, 1.412, 8.326], [4.937, 5.822, 7.625], [1.983, 5.36, 3.282], [7.33, 1.646, 7.829], [4.297, 1.397, 5.387], [5.31, 2.843, 0.626], [6.599, 10.613, 4.449], [8.937, 8.362, 10.498], [8.439, 4.351, 2.571], [9.486, 0.623, 3.925], [5.274, 8.377, 7.985], [4.898, 5.713, 10.302], [6.522, 5.876, 1.616], [3.308, 7.605, 6.472], [3.706, 3.687, 4.423], [1.84, 4.796, 0.27], [3.319, 10.199, 6.002], [7.792, 1.426, 2.18], [8.894, 0.338, 10.597], [5.622, 3.412, 8.862], [1.246, 0.41, 3.149], [2.309, 2.634, 6.703], [3.567, 0.441, 10.492], [0.79, 2.572, 10.016], [1.496, 8.722, 4.775], [1.982, 4.57, 8.522], [5.808, 2.706, 3.662], [8.945, 2.893, 0.103], [8.695, 3.757, 8.43], [7.149, 6.691, 3.755], [7.166, 8.037, 6.198], [10.251, 6.984, 8.245], [4.414, 0.568, 2.576], [9.013, 6.908, 1.983], [10.534, 2.077, 1.695], [7.8, 9.753, 1.822], [2.303, 2.59, 2.138], [4.203, 6.244, 4.331], [4.81, 8.858, 3.002], [3.28, 7.322, 9.195], [9.451, 6.564, 5.494], [2.342, 5.212, 5.981], [8.989, 9.022, 4.044], [9.068, 2.489, 6.076], [0.117, 4.37, 6.826], [2.508, 9.524, 1.29], [10.289, 9.761, 8.552], [1.378, 8.981, 7.38], [7.078, 4.633, 10.306], [7.564, 9.42, 8.428], [5.063, 8.339, 0.152], [0.188, 0.274, 5.866], [0.782, 0.216, 10.809], [0.927, 8.41, 10.376], [5.801, 3.252, 6.316], [3.164, 2.698, 9.905], [9.478, 5.452, 10.285], [1.929, 0.587, 8.198], [4.322, 4.698, 1.946], [7.338, 6.738, 8.617], [5.951, 0.407, 0.018], [3.405, 6.868, 1.243], [10.702, 9.288, 1.818]], "Si": [[4.98, 2.832, 5.015], [0.954, 1.969, 2.791], [7.93, 5.872, 2.502], [2.982, 5.177, 4.518], [8.823, 2.315, 7.63], [1.703, 4.086, 6.981], [1.043, 9.546, 0.657], [5.895, 2.368, 7.678], [8.6, 4.163, 10.008], [4.165, 7.214, 7.776], [1.93, 3.775, 9.916], [6.856, 8.174, 7.747], [4.078, 7.121, 10.605], [2.358, 8.859, 6.129]]}}, "structure_relaxed_by_dft": {"cubic_cell_side_angstrom": 10.818, "positions_angstrom": {"Al": [[3.186, 1.075, 6.902], [2.07, 1.163, 9.849], [10.168, 5.865, 6.782], [0.49, 8.306, 8.686], [8.8, 9.821, 9.431], [10.216, 1.706, 5.088], [8.004, 10.623, 3.431], [8.905, 6.858, 9.487], [2.604, 5.317, 1.685], [7.464, 0.383, 0.816], [9.054, 8.517, 1.444], [8.854, 2.765, 1.978], [5.957, 5.201, 8.87], [0.297, 0.124, 7.6], [10.263, 1.559, 10.682], [5.658, 4.609, 0.657], [4.774, 1.782, 10.028], [8.218, 7.616, 4.894]], "Hf": [[5.111, 6.888, 2.794], [4.72, 10.424, 4.309], [0.077, 9.872, 3.975], [4.277, 2.64, 2.363], [4.391, 10.03, 0.992]], "O": [[4.674, 1.28, 8.015], [0.415, 2.716, 4.103], [9.966, 1.393, 8.316], [4.91, 5.785, 7.602], [1.964, 5.355, 3.281], [7.317, 1.611, 7.823], [4.305, 1.401, 5.363], [5.291, 2.849, 0.641], [6.584, 10.598, 4.445], [8.906, 8.334, 10.468], [8.425, 4.328, 2.585], [9.477, 0.63, 3.903], [5.247, 8.347, 7.958], [4.883, 5.702, 10.276], [6.521, 5.855, 1.612], [3.289, 7.581, 6.445], [3.707, 3.681, 4.408], [1.835, 4.805, 0.264], [3.296, 10.182, 5.981], [7.768, 1.406, 2.188], [8.876, 0.33, 10.574], [5.608, 3.372, 8.861], [1.258, 0.41, 3.139], [2.299, 2.619, 6.671], [3.551, 0.464, 10.494], [0.783, 2.571, 9.991], [1.493, 8.688, 4.743], [1.961, 4.572, 8.487], [5.826, 2.746, 3.65], [8.905, 2.872, 0.112], [8.666, 3.734, 8.41], [7.133, 6.674, 3.751], [7.146, 8.025, 6.174], [10.221, 6.949, 8.212], [4.411, 0.583, 2.581], [9.006, 6.889, 1.985], [10.506, 2.065, 1.688], [7.769, 9.721, 1.814], [2.295, 2.604, 2.117], [4.193, 6.238, 4.329], [4.809, 8.839, 2.98], [3.25, 7.297, 9.162], [9.437, 6.547, 5.455], [2.326, 5.201, 5.97], [8.961, 9.006, 4.03], [9.035, 2.466, 6.058], [0.094, 4.337, 6.796], [2.511, 9.494, 1.288], [10.252, 9.714, 8.525], [1.365, 8.965, 7.357], [7.054, 4.627, 10.277], [7.524, 9.412, 8.41], [5.057, 8.324, 0.135], [0.193, 0.263, 5.847], [0.782, 0.216, 10.775], [0.924, 8.378, 10.35], [5.804, 3.25, 6.319], [3.157, 2.708, 9.861], [9.462, 5.428, 10.264], [1.928, 0.586, 8.176], [4.312, 4.719, 1.952], [7.318, 6.718, 8.587], [5.934, 0.421, 0.011], [3.389, 6.87, 1.242], [10.668, 9.271, 1.808]], "Si": [[4.996, 2.839, 5.006], [0.956, 1.969, 2.781], [7.923, 5.851, 2.508], [2.971, 5.17, 4.51], [8.805, 2.289, 7.615], [1.684, 4.065, 6.954], [1.044, 9.523, 0.654], [5.884, 2.336, 7.665], [8.573, 4.144, 9.988], [4.142, 7.181, 7.748], [1.919, 3.779, 9.885], [6.832, 8.156, 7.725], [4.06, 7.111, 10.572], [2.342, 8.836, 6.103]]}}, "run_times": ["melt and quench on the learned potential PET-MAD-S 1.6 (with VASP's single points, to correct its pressure), 6 runs (97 to 102 atoms): 6,013 to 6,856 s each on 4 vCPUs (AMD EPYC, Intel Xeon).", "r²SCAN+rVV10 relaxation in VASP, 6 runs (97 to 102 atoms): 296 to 673 s each on 16 vCPUs (AMD EPYC).", "r²SCAN response to a field in VASP, 4 runs (97 to 102 atoms): 467 to 1,980 s each on 16 vCPUs (AMD EPYC, Intel Xeon).", "r²SCAN+rVV10 force constants in VASP, 4 runs (97 to 102 atoms): 473 to 742 s each on 16 vCPUs (AMD EPYC).", "r²SCAN+rVV10 elastic constants in VASP, 6 runs (97 to 102 atoms): 799 to 1,421 s each on 16 vCPUs (AMD EPYC, Intel Xeon).", "HSE06 levels in VASP, 4 runs (97 to 102 atoms): 119 to 290 s each on 16 vCPUs (AMD EPYC).", "r²SCAN optical spectrum in VASP, 4 runs (97 to 102 atoms): 565 to 757 s each on 16 vCPUs (AMD EPYC)."]}